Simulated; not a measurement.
{"formula": "MgHgO2", "space_group": "C2/c", "property": "elastic stiffness", "method": {"name": "r²SCAN, from the stresses under strains of about 1% with the atoms relaxed, at 0 K", "program": "dft", "known_error": "In our tests of r²SCAN on semiconductors and insulators without moments, the bulk modulus was typically 6% from the measured one (167 crystals), and the shear modulus 4%, mostly too high (57)."}, "notes": ["The constants are the independent ones, in Voigt's notation, with x along a and y in the plane of a and b.", "The first three moduli are a polycrystal's, as Hill's means of Reuss's and Voigt's bounds, and they give the sound speeds and the Debye temperature. The hydrostatic bulk modulus is a single crystal's, in the limit of zero pressure. The minimum conductivity is Cahill's estimate of what vibrations alone would carry in the same solid fully disordered, at high temperature, and isn't the crystal's.", "An elastically stable crystal can still have unstable vibrations.", "The values leave out spin–orbit coupling.", "The remaining notes are on the crystal's structure and ground state.", "The gap in r²SCAN is typically 20 to 30% too narrow, by our tests."], "caution": "Some of these results are doubtful; see the notes after them.", "structure": {"cell": {"a": 12.471, "b": 3.141, "c": 5.713, "beta": 111.36}, "sites": [["Mg", "4c", 0.25, 0.25, 0], ["Hg", "4a", 0, 0, 0], ["O", "8f", 0.1598, 0.2361, 0.5985]], "relaxed_in": "r²SCAN", "starting_structure": "a calculated one from the Alexandria database"}, "values": {"bulk_modulus_GPa": 103, "shear_modulus_GPa": 43.5, "young_modulus_GPa": 114, "poisson_ratio": 0.32, "elastically_stable": true, "elastic_constants_GPa": {"C11": 292, "C12": 59.7, "C13": 78.0, "C22": 176, "C23": 37.3, "C33": 161, "C44": 38.5, "C55": 49.9, "C66": 29.3, "C15": 57.1, "C25": 8.3, "C35": -32.4, "C46": -1.6}, "density_g_per_cm3": 8.19, "hydrostatic_bulk_modulus_GPa": 97.8, "bulk_modulus_bounds_GPa": [97.8, 109], "shear_modulus_bounds_GPa": [33.1, 53.8], "universal_anisotropy_index": 3.2, "bulk_over_shear_modulus": 2.38, "young_moduli_along_x_y_z_GPa": [130, 160, 79.7], "linear_compressibilities_along_x_y_z_per_TPa": [0.87, 4.21, 5.15], "longitudinal_sound_speed_km_per_s": 4.44, "transverse_sound_speed_km_per_s": 2.3, "mean_sound_speed_km_per_s": 2.58, "debye_temperature_K": 326, "minimum_lattice_thermal_conductivity_W_per_m_K": 0.91}, "ground_state": {"method": "r²SCAN", "program": "dft", "energy_above_hull_meV_per_atom": 48, "magnetic_order": "none"}, "notes_on_the_results": {"notes": ["The crystal is so anisotropic that its polycrystal's shear modulus, and what follows from that, is only a rough guide.", "The remaining notes are on the crystal's structure and ground state.", "The crystal lies 48 meV per atom above another structure of this formula, one built by analogy with a form of CaHgO₂, in space group R-3m."]}, "run_times": {"this_property": ["r²SCAN relaxation in a fixed cell for the elastic constants, 9 runs (8 atoms, 200 k-points): from 6 s to 11 s (both of those: 4 steps) on 16 vCPUs (AMD EPYC), summing to 72 s."]}}